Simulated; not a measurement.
{"formula": "EuV2O2F8", "space_group": "P-1", "property": "magnetic ground state among collinear orders", "method": {"name": "r²SCAN+rVV10", "program": "dft", "known_error": "On compounds whose moments are Eu's in our tests, it told rightly whether a magnet has a net moment or is an antiferromagnet in 40 of 65, gave a net moment to 25 of the 51 antiferromagnets, and gave moments to all 6 that have no magnetic order. Its competing phases and elements may have used any of our builds. Put on one zero, their energies agreed within 0.13 meV per atom in nine of ten, but about one magnetic run in fifty ended in another state."}, "notes": ["The moments are spins alone, and a site's is that within a sphere whose radius is about 0.4 of its atom's shortest bond.", "The polarisation is averaged over about 0.1 eV.", "r²SCAN can make the volume of a compound of divalent Eu 5% too small. It also binds trivalent Eu too weakly, by about 0.6 eV for each Eu atom beyond its usual error, in our test against measurement."], "caution": "Some of these results are doubtful; see the notes after them.", "values": {"magnetic_order": "ferromagnetic", "kind_of_order_is_decided_in_this_method": false, "net_moment_μB_per_formula_unit": 7.0, "magnetisation_T": 0.5, "site_moments_μB": {"Eu": 6.31, "V": 0.21, "O": -0.04}, "spin_polarisation_at_fermi_level_percent": 100, "whole_band_gap_of_the_insulating_spin_eV": 4.19, "list_of_orders": [{"order": "parallel spins", "energy_meV_per_magnetic_atom": 0}, {"order": "spins opposed in none of the Eu–Eu pairs at 4.87 Å, none at 5.30 Å and all at 6.93 Å", "energy_meV_per_magnetic_atom": 0.3}, {"order": "spins opposed in none of the Eu–Eu pairs at 4.87 Å, all at 5.30 Å and none at 6.93 Å", "energy_meV_per_magnetic_atom": 14.0}, {"order": "spins opposed in none of the Eu–Eu pairs at 4.87 Å, all at 5.30 Å and all at 6.93 Å", "energy_meV_per_magnetic_atom": 14.1}, {"order": "spins opposed in all of the Eu–Eu pairs at 4.87 Å, none at 5.30 Å and all at 6.93 Å", "energy_meV_per_magnetic_atom": 16.8}]}, "structure": {"cell": {"a": 4.873, "b": 5.303, "c": 6.925, "alpha": 106.29, "beta": 106.17, "gamma": 90.6}, "sites": [["Eu", "1a", 0, 0, 0], ["V", "2i", 0.3472, 0.3504, 0.7339], ["O", "2i", 0.3688, 0.2787, 0.5055], ["F", "2i", 0.0157, 0.166, 0.7133], ["F", "2i", 0.1551, 0.6474, 0.7615], ["F", "2i", 0.3188, 0.4263, 0.0962], ["F", "2i", 0.4675, 0.9111, 0.1661]], "relaxed_in": "r²SCAN+rVV10", "starting_structure": "a guess, made by putting other elements into another crystal's structure, and relaxing or resizing it with learned potentials"}, "ground_state": {"method": "r²SCAN+rVV10", "program": "dft", "energy_above_hull_meV_per_atom": 0}, "notes_on_the_results": {"notes": ["By their coarse meshes of k-points, the list's energies can be several meV off.", "The crystal's relaxation moved far from the starting structure.", "Its Eu has a moment of about 6 μB, which marks it as trivalent, or nearly so. The real trivalent ion has no moment in its ground state, since its orbital moment, which is left out here, cancels its spin. r²SCAN+rVV10 also puts its one empty majority-spin 4f level at or just above the Fermi level, which closes any real gap or makes it far too narrow.", "The magnetic order is undecided, since the lowest states are too close to rank with confidence. One of them has opposed spins and no net moment, and the values are for another.", "This is the lowest state found from 23 collinear starts. The list's distances and energies, per Eu, are from rougher runs with fewer k-points, on the structure relaxed from parallel spins. With the full k-points, and relaxed only where that promised a gain, the best other state lies 0.3 meV per Eu higher. The list leaves out further states, from +16.9 up.", "The ground state's Fermi level lies about 0.1 eV above a gap of about 0.4 eV, with 1 electron between them for every 13 atoms. It is a half-metal, with its gap in the minority spin. r²SCAN puts europium's filled 4f states too high, which often closes a gap, and then makes its magnetic order and spin polarisation unreliable. In that functional the crystal's electrons nearly fill whole bands, so the real one may well be a semiconductor.", "r²SCAN+rVV10 can choose the wrong magnetic order in a metal."]}}